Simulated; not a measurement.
{"formula": "Ti2O3F", "space_group": "Pnnm", "property": "band gap", "method": {"name": "HSE06, without phonons or spin–orbit coupling", "program": "dft", "known_error": "We have no test on such magnets, and in our tests on 44 magnetic insulators of 3d metals HSE06 missed the measured gap by 0.7 eV on average."}, "notes": ["Whether the gap is direct is judged in the zone of the magnetic cell, which is twice as large as the crystal's primitive cell and folds its bands.", "The remaining notes are on the crystal's structure and ground state.", "r²SCAN+U can choose the wrong magnetic order, or give one to a crystal that really has none."], "structure": {"cell": {"a": 4.742, "b": 9.047, "c": 2.959}, "sites": [["Ti", "4g", 0.3378, 0.3688, 0], ["O", "2a", 0, 0, 0], ["O", "4g", 0.3516, 0.7604, 0], ["F", "2c", 0, 0.5, 0]], "relaxed_in": "r²SCAN+U (U = 1.4 eV on Ti)", "starting_structure": "a calculated one from the Alexandria database"}, "values": {"band_gap_eV": 1.1, "gap_type": "indirect", "least_direct_gap_eV": 1.48, "sizes_of_the_largest_moments_within_atomic_spheres_μB": {"Ti": 0.24}}, "ground_state": {"method": "r²SCAN+U", "program": "dft", "energy_above_hull_meV_per_atom": 22, "band_gap_eV": 0.58, "magnetic_order": "antiferromagnetic"}, "run_times": {"this_property": ["HSE06 single point with band energies (24 atoms, 36 k-points, bands at 6 k-points, spin-polarised): 73 s on 16 vCPUs (Intel Xeon)."]}}